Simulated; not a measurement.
{"formula": "Co2CrGa", "space_group": "P4/mmm", "property": "electric field gradients and quadrupole couplings", "method": {"name": "r²SCAN", "program": "dft", "known_error": "In our tests on 74 crystals, none a known magnet or with a U, 83 quadrupole couplings lay typically 10% from the measured ones, but small ones can be far off, and in four salts with nearly degenerate d orbitals Fe's Mössbauer splittings were mostly 1.6 to 3 times too large."}, "notes": ["The gradients are for atoms at rest. Vzz is the tensor's principal value of largest size. A coupling is the size of eQVzz/h, for the isotope's tabulated quadrupole moment Q (Stone, IAEA, INDC(NDS)-0833, 2021).", "The gradients are those of the magnetic state, whose order, uneven filling of the orbitals or slight distortion can give a site a gradient or an asymmetry that the structure's symmetry forbids. Where it makes a site's atoms differ, the largest is given. An NQR line leaves out the hyperfine field of that order, which would split it.", "The remaining notes are on the crystal's structure and ground state.", "r²SCAN puts the magnetic metals Cr, Fe and Co too low in energy beside many of their compounds, so one that has been made can seem unstable, most of all where that element is among its competing phases.", "r²SCAN can give a metal moments that are too large, or that the real one lacks, and can choose the wrong order."], "caution": "Some of these results are doubtful; see the notes after them.", "values": {"sites": {"Co": {"Vzz_1e21_V_per_m2": -2.47, "asymmetry": 0.0, "isotope": "59Co", "quadrupole_coupling_size_MHz": 25.1, "highest_NQR_line_MHz": 5.39}, "Cr": {"Vzz_1e21_V_per_m2": 0.08, "asymmetry": 0.0, "isotope": "53Cr", "quadrupole_coupling_size_MHz": 0.285, "highest_NQR_line_MHz": 0.143}, "Ga": {"Vzz_1e21_V_per_m2": -4.01, "asymmetry": 0.0, "Vzz_axis": "along c", "isotope": "69Ga", "quadrupole_coupling_size_MHz": 16.6, "highest_NQR_line_MHz": 8.28}}}, "structure": {"cell": {"a": 2.858, "c": 5.632}, "sites": [["Co", "2g", 0, 0, 0.2424], ["Cr", "1c", 0.5, 0.5, 0], ["Ga", "1d", 0.5, 0.5, 0.5]], "relaxed_in": "r²SCAN", "starting_structure": "a calculated one from the Alexandria database"}, "ground_state": {"method": "r²SCAN", "program": "dft", "energy_above_hull_meV_per_atom": 69, "magnetic_order": "ferromagnetic"}, "notes_on_the_results": {"notes": ["By Löwdin's projections, Ga's p orbital along the axis of Vzz holds 0.98 electrons, and the two across it 0.82 each on average. These counts move charge from anions to cations, so they compare only between sites with like neighbours, and to about 0.03 electron. In our tests an imbalance of under 0.2 electron followed the gradient poorly.", "At Co and Cr, a coarser mesh of k-points may change the gradient by up to a quarter, or by 0.04 × 10²¹ V/m² where it is small.", "The remaining notes are on the crystal's structure and ground state.", "The crystal's relaxation moved far from the starting structure.", "Another structure of this formula, a measured one (COD 1524165) in space group Fm-3m, lies 34 meV per atom below the crystal."]}, "run_times": {"this_property": ["r²SCAN single point with electric field gradients, 2 runs (4 atoms, spin-polarised): 44 s (8,000 k-points) and 71 s (21,866 k-points) on 16 vCPUs.", "r²SCAN single point (4 atoms, 4,536 k-points, spin-polarised): 2.1 min on 4 vCPUs (Intel Xeon).", "Together these used 39 vCPU-minutes."]}}